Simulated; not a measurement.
{"formula": "FeSb2O4", "space_group": "P4_2/mbc", "property": "the optical frequencies, with the atoms that move in each", "method": {"name": "lattice dynamics at Γ, starting from the crystal as relaxed in r²SCAN", "program": "our DFT code", "run_in": "r²SCAN", "as_run": ["Our DFT code calculated the vibrations at Γ from displacements in r²SCAN, for the relaxed crystal, in its magnetic order."], "in_general": "The harmonic frequencies at the zone centre of the primitive cell are calculated in the ground state's own method and magnetic order, for a metal or an insulator. They leave out the longitudinal shift, anharmonicity and the rest of the zone, so they can't show that a crystal is stable. Against 15 or more crystals' measurements, r²SCAN's and HSE06's highest frequency was typically 2 or 3% off, more if soft. Our DFT code gives the force constants, or VASP the forces on displaced atoms, from which our own scripts take them. The scripts impose the crystal's symmetry and the acoustic sum rule, and find the modes.", "caveats": ["An imaginary frequency means that in r²SCAN the crystal would distort along that vibration."]}, "notes": ["Our DFT code calculated the vibrations at Γ from displacements in r²SCAN, for the relaxed crystal, in its magnetic order."], "caution": "Some of these results are doubtful; see the notes after them.", "values": {"lowest_optical_vibration_at_Γ_in_cm⁻¹": -78, "highest_vibration_at_Γ_without_the_longitudinal_shift_in_cm⁻¹": 712}, "structure": {"cell": {"a": 8.658, "c": 5.882}, "sites": [["Fe", "4d", 0, 0.5, 0.25], ["Sb", "8h", 0.1651, 0.1754, 0], ["O", "8g", 0.1783, 0.6783, 0.25], ["O", "8h", 0.1383, 0.399, 0]], "relaxed_in": "r²SCAN", "starting_structure": "a measured one from the Crystallography Open Database"}, "notes_on_the_results": {"notes": ["Optical vibrations at Γ in cm⁻¹, each with the element that has the largest share of its kinetic energy: 78i (×2, 94% O), 46 (×2, 90% Sb), 52 (80% Sb), 56 (75% Sb), 67 (81% Sb), 77 (×2, 53% Sb), 79 (×2, 80% Sb), 87 (82% Sb), 89 (50% O), 107 (54% O), 111 (87% Sb), 118 (92% Sb), 123 (84% Sb), 131 (×2, 62% Sb), 134 (×2, 45% Fe), 138 (56% O), 141 (×2, 43% O), 155 (71% Sb), 168 (62% O), 172 (82% Sb), 177 (×2, 75% O), 180 (63% O), 181 (86% Sb), 193 (92% Sb), 197 (×2, 79% Fe), 200 (66% Fe), 217 (×2, 48% Fe), 232 (×2, 52% Fe), 249 (86% O), 249 (×2, 56% O), 279 (47% Fe), 297 (78% O), 299 (78% O), 302 (74% O), 311 (×2, 81% O), 338 (×2, 49% O), 340 (64% O), 350 (82% O), 375 (88% O), 380 (82% O), 399 (×2, 89% O), 425 (100% O), 446 (×2, 86% O), 456 (90% O), 457 (×2, 96% O), 465 (92% O), 488 (98% O), 504 (91% O), 556 (×2, 92% O), 558 (×2, 93% O), 562 (93% O), 562 (93% O), 582 (92% O), 601 (×2, 92% O), 603 (94% O), 632 (95% O), 672 (92% O), 683 (94% O), 686 (×2, 94% O), 712 (94% O). In a polar crystal these are the transverse frequencies.", "An imaginary frequency means that in r²SCAN the crystal would distort along that vibration. Moving the atoms along the vibration at 78i cm⁻¹ would lower the space group to C2/c or P2_1/c, or further, depending on how its components are combined.", "By site, the lowest vibration's kinetic energy is 57% O2 and 37% O1.", "With an imaginary vibration, no element's frequency in step with its copies is given, nor the root mean square of all."]}, "run_times": {"this_calculation": ["Our DFT code, r²SCAN finite-difference Γ-point phonons with their ground state (28 atoms, 90 k-points, spin-polarised): 22 min on 16 vCPUs (AMD EPYC)."]}}